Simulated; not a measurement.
{"reaction": "Y(NHMe)3 → Y(NHMe)2 + NHMe", "what": "Loss of NHMe from tris(methylamido)yttrium as a radical, in the gas", "ligands": {"NHMe": "methylamido"}, "about": "Each species is calculated as one uncharged molecule in vacuum, in its lowest form found, whatever its form in a real solid, liquid or vapour. Molecules are chosen to fill series, and some have never been made.", "series": ["Loss of NHMe from M(NHMe)3 as a radical, in the gas", "Loss of X from YX3 as a radical, in the gas", "Loss of NHMe from Y(NHMe)Z2 as a radical, in the gas"], "method": {"program": "The DFT code, in Gaussian basis sets, with all electrons and scalar relativity (X2C).", "structures": "Shapes, conformers and spins were searched with the learned potential OrbMol-v2. The lowest few of each spin were then relaxed in PBE0-D3(BJ), which also gave the harmonic vibrations. That used x2c-TZVPPall on C and H, and the energies' basis on other atoms.", "energies": "Single points on those structures, each with a search for lower electronic states, in x2c-TZVPPall (quadruple zeta from K on) with added diffuse functions, and with no counterpoise correction. Open shells are unrestricted, and so is a singlet where that lowers it. Each species has the spin that is lowest in ωB97M-V, which is the main method. ωB97M(2) is a double hybrid. Its second-order term can fail badly for a partly filled d shell, above all in the first row.", "CCSD(T)": "On restricted Hartree–Fock orbitals, in x2c-TZVPPall, plus MP2's change on going to x2c-QZVPPall with added diffuse functions. Hf to Hg instead have cc-pwCVTZ-PP and cc-pwCVQZ-PP, with core potentials. The valence is correlated, with any shells just under it, and the rest is frozen. It isn't extrapolated to a complete basis.", "thermal_terms": "An ideal gas at 1 bar, of rigid rotors with PBE0-D3(BJ)'s unscaled harmonic vibrations. The entropy of modes under about 100 cm⁻¹ is damped by Grimme's formula. Only one conformer counts, so entropies and free energies of floppy molecules are rough. All the methods share these terms, and the spin–orbit shift.", "charges_and_bond_orders": "Intrinsic charges and spin populations come from the DFT code's own form of intrinsic atomic orbitals, and bond orders are Wiberg–Mayer indices in similar orbitals.", "spin_orbit_coupling": "Its shift is that of self-consistent two-component PBE0, in a triple-zeta basis with spin–orbit core potentials on heavy atoms. A light degenerate radical has its first-order lowering instead, and a free F, Cl or Br atom has its hydride's shift plus that lowering (an atom's from the DFT code's built-in PBE atom)."}, "check_against_measurements": "This reaction counts as unchecked, as the check had too few cases like it. On 30 measured transition metals' bond enthalpies (nearly all to F, Cl or methyl, and none of them to Zr or Hf), ωB97M-V is off by a mean of 18 kJ/mol (4.8%), and passes the marks that were set beforehand.", "check_of_the_search": "Of 139 random reactions that were searched again, with 2.5 times the effort and other random starts, 0 of 263 species and 2 of 32 saddles came out over 4 kJ/mol lower. The largest fall in a barrier was 41 kJ/mol (13%). The reaction enthalpies moved by a mean of 0.1 kJ/mol (0.04%). That leaves out 1 whose repeat hadn't ended.", "products_less_reactants": {"enthalpy_at_298_K_kJ_per_mol": {"ωB97M-V": 373.1, "PBE0-D3(BJ)": 352.4, "r²SCAN-D4": 345.1, "ωB97M(2)": 362.5, "CCSD(T)": 369.5}, "agreement": "The 5 values agree on its sign. They span 28 kJ/mol, or 7% of ωB97M-V's.", "its_parts_kJ_per_mol": {"ωB97M-V electronic energy": 383.0, "spin–orbit shift": 0.0, "PBE0-D3(BJ) zero-point energy": -10.9, "heating to 298 K": 1.0}, "PBE0-D3(BJ)_entropy_at_298_K_J_per_mol_K": 167, "ωB97M-V_Gibbs_energy_at_1_bar_kJ_per_mol": {"298 K": 323, "500 K": 287, "700 K": 252}, "D3(BJ)_dispersion's_part_of_PBE0's_value_kJ_per_mol": 6.6}, "the_broken_bond_in_PBE0-D3(BJ)": {"ligand": "NHMe", "distances_Å": {"Y–N": 2.151}, "bond_order": 0.93, "relaxed_force_constant_N_per_m": 226, "ligand's_intrinsic_charge_e": -0.44, "ligand's_Bader_charge_e": -0.7, "electronic_energy_to_part_the_unrelaxed_fragments_kJ_per_mol": 369, "their_relaxation_afterwards_kJ_per_mol": {"the rest": -6, "the ligand": -3}}, "ceilings_on_the_rate": {"method": "A rough ceiling, as no path was searched: the equilibrium constant, times the rate at which the two products would rejoin if every collision of hard spheres 5 Å across did so, and at most kT/h. A barrier to rejoining, a change of spin or the need to line up makes the real rate lower, perhaps by powers of ten. It's the forward rate alone, in the high-pressure limit, so a small molecule at a reactor's pressure can be far slower, and a surface far faster. The rates aren't checked against measurements, and an error of 10 kJ/mol changes one 8-fold at 300 °C. The methods share their entropies, whose error can be tenfold too, and isn't in the spread.", "200 °C": {"log10_of_the_rate_per_s": {"ωB97M-V": -22.4, "PBE0-D3(BJ)": -20.1, "r²SCAN-D4": -19.3, "ωB97M(2)": -21.2, "CCSD(T)": -22.0}, "spread_across_methods_in_powers_of_ten": 3.1, "in_ωB97M-V": {"set_by": "the products' parting", "ΔH_kJ_per_mol": 371, "log10_of_the_prefactor_of_exp(−ΔH/RT)_per_s": 18.6}}, "300 °C": {"log10_of_the_rate_per_s": {"ωB97M-V": -15.2, "PBE0-D3(BJ)": -13.3, "r²SCAN-D4": -12.6, "ωB97M(2)": -14.2, "CCSD(T)": -14.8}, "spread_across_methods_in_powers_of_ten": 2.5, "in_ωB97M-V": {"set_by": "the products' parting", "ΔH_kJ_per_mol": 370, "log10_of_the_prefactor_of_exp(−ΔH/RT)_per_s": 18.6}}, "400 °C": {"log10_of_the_rate_per_s": {"ωB97M-V": -10.1, "PBE0-D3(BJ)": -8.5, "r²SCAN-D4": -7.9, "ωB97M(2)": -9.3, "CCSD(T)": -9.8}, "spread_across_methods_in_powers_of_ten": 2.2, "in_ωB97M-V": {"set_by": "the products' parting", "ΔH_kJ_per_mol": 369, "log10_of_the_prefactor_of_exp(−ΔH/RT)_per_s": 18.5}}}, "species": [{"species": "Y(NHMe)3", "name": "tris(methylamido)yttrium", "formula": "C3H12N3Y", "spin": "singlet", "starts_relaxed": {"by the learned potential": 32, "by DFT, until clearly higher": 2}, "in_PBE0-D3(BJ)": {"bonds_to_the_centre": [{"ligand": "NHMe", "count": 3, "distances_Å": {"Y–N": 2.15}, "bond_order": 0.94, "relaxed_force_constant_N_per_m": 226, "ligand's_intrinsic_charge_e": -0.44}], "angles_degrees": {"N–Y–N": [118, 120, 121]}, "centre's_charge_e": {"intrinsic": 1.31, "Bader": 2.1}, "dipole_moment_D": 0.53, "highest_filled_level_eV": -5.75, "orbital_gap_eV": 4.64, "zero_point_energy_kJ_per_mol": 415.4, "entropy_at_298_K_J_per_mol_K": 464, "strongest_harmonic_infrared_bands_[cm⁻¹,km/mol]": [[491, 146], [515, 180], [524, 273], [1106, 178], [2975, 397]], "atoms_Å": "Y 0.000 0.000 0.000; C -2.624 -0.333 1.928; N -1.295 -0.758 1.540; H -3.383 -1.119 1.815; H -2.951 0.502 1.297; H -2.681 0.025 2.965; H -1.007 -1.531 2.130; C -1.836 2.395 -1.276; N -0.605 1.633 -1.263; H -2.384 2.319 -2.224; H -1.687 3.465 -1.073; H -2.515 2.027 -0.498; H 0.012 1.982 -1.988; C 2.884 -0.444 -1.321; N 1.936 -0.874 -0.313; H 3.131 -1.227 -2.050; H 2.466 0.390 -1.899; H 3.832 -0.080 -0.902; H 2.326 -1.645 0.215"}}, {"species": "Y(NHMe)2", "name": "bis(methylamido)yttrium", "formula": "C2H8N2Y", "spin": "doublet", "⟨S²⟩_in_ωB97M-V": 0.75, "starts_relaxed": {"by the learned potential": 32, "by DFT, until clearly higher": 3}, "in_PBE0-D3(BJ)": {"bonds_to_the_centre": [{"ligand": "NHMe", "count": 2, "distances_Å": {"Y–N": 2.108}, "bond_order": 1.04, "relaxed_force_constant_N_per_m": 245, "ligand's_intrinsic_charge_e": -0.39}], "angles_degrees": {"N–Y–N": [117]}, "centre's_charge_e": {"intrinsic": 0.77, "Bader": 1.37}, "centre's_intrinsic_spin_population": 0.99, "dipole_moment_D": 0.1, "highest_filled_level_eV": -3.91, "orbital_gap_eV": 2.29, "zero_point_energy_kJ_per_mol": 275.9, "entropy_at_298_K_J_per_mol_K": 387, "strongest_harmonic_infrared_bands_[cm⁻¹,km/mol]": [[480, 62], [1126, 144], [2992, 243], [3036, 66], [3072, 74]], "atoms_Å": "Y 0.000 0.000 0.000; C -1.805 -1.290 -2.420; N -1.398 -1.193 -1.033; H -1.629 -2.285 -2.847; H -1.235 -0.582 -3.029; H -2.865 -1.049 -2.570; H -1.932 -1.856 -0.477; C 1.128 1.748 -2.540; N 1.101 1.394 -1.135; H 2.108 1.576 -3.003; H 0.857 2.795 -2.721; H 0.409 1.138 -3.095; H 1.771 1.968 -0.629"}}, {"species": "NHMe", "name": "methylaminyl radical", "formula": "CH4N", "smiles": "C[NH]", "spin": "doublet", "⟨S²⟩_in_ωB97M-V": 0.754}], "run_times": ["search over shapes, conformers and spins, with the learned potential OrbMol-v2, 3 runs (6 to 19 atoms): 15 to 149 s each on 4 vCPUs (AMD EPYC).", "PBE0-D3(BJ) relaxations and vibrations, in the DFT code (19 atoms): 265 s on 8 vCPUs (AMD EPYC).", "single points in four functionals, with PBE0's charges and bond orders, in the DFT code (19 atoms): 134 s on 8 vCPUs (AMD EPYC).", "PBE0-D3(BJ) relaxations and vibrations, in the DFT code, 2 runs (6 to 13 atoms): 23 to 530 s each on 4 vCPUs (AMD EPYC).", "single points in four functionals, with PBE0's charges and bond orders, in the DFT code, 2 runs (6 to 13 atoms): 20 to 378 s each on 4 vCPUs (AMD EPYC).", "PBE0 single points without and with spin–orbit coupling, in the DFT code (19 atoms): 16 s on 8 vCPUs (AMD EPYC).", "CCSD(T) in a triple-zeta basis, and MP2 in a quadruple-zeta one, in the DFT code, 2 runs (13 to 19 atoms): 462 to 476 s each on 16 vCPUs (AMD EPYC).", "PBE0 single points without and with spin–orbit coupling, in the DFT code, 2 runs (6 to 13 atoms): 8 to 69 s each on 4 vCPUs (AMD EPYC).", "CCSD(T) in a triple-zeta basis, and MP2 in a quadruple-zeta one, in the DFT code (6 atoms): 11 s on 4 vCPUs (AMD EPYC).", "PBE0-D3(BJ) single points of the two unrelaxed fragments, in the DFT code (13 atoms): 21 s on 4 vCPUs (AMD EPYC)."]}